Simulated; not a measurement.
{"formula": "Ba3TiTa2O9", "space_group": "P-1", "property": "lattice thermal conductivity", "of": {"temperature_K": 300}, "method": {"name": "harmonic phonons by finite displacements in r²SCAN+U", "program": "Our DFT code for the forces and phonopy 4.13 for the interpolation, with our own scripts for the force constants and sums", "known_error": "In our tests of r²SCAN, 11 of 136 crystals with a measured structure had an imaginary mode, and in 7 crystals whose lowest mode was at 20i to 73i cm⁻¹, VASP's lay within 9 cm⁻¹ of it."}, "notes": ["The electrons are smeared by 0.15 eV, which weakens any anomaly that comes from the Fermi surface.", "r²SCAN can invent an imaginary mode in a magnetic metal: in our test it gave a stable ferromagnet (hcp Co) a large one, in two programs.", "The k-points can move a metal's low modes far: in our tests a denser mesh raised one by half in one metal, and made a large imaginary one real in another.", "The spectrum is that of this magnetic state, and weak moments that the real metal lacks could hide an instability.", "Wavevectors q are in the reciprocal axes of the conventional cell.", "The values leave out spin–orbit coupling.", "The remaining notes are on the crystal's structure and ground state.", "r²SCAN+U can choose the wrong magnetic order, or give one to a crystal that really has none.", "A U can give moments to a compound with one d electron that really has none, as it does the metal SrVO₃, and VO₂, whose ions really pair.", "With a U, an order of the d orbitals can distort a crystal far more than it really does."], "caution": "Some of these results are doubtful; see the notes after them.", "structure": {"cell": {"a": 5.787, "b": 5.792, "c": 7.114, "alpha": 90.23, "beta": 90.3, "gamma": 119.65}, "sites": [["Ba", "1a", 0, 0, 0], ["Ba", "2i", 0.3349, 0.671, 0.3369], ["Ti", "1b", 0, 0, 0.5], ["Ta", "2i", 0.3327, 0.6654, 0.8265], ["O", "1c", 0, 0.5, 0], ["O", "1d", 0.5, 0, 0], ["O", "1e", 0.5, 0.5, 0], ["O", "2i", 0.1701, 0.3418, 0.6755], ["O", "2i", 0.17, 0.8271, 0.6744], ["O", "2i", 0.3465, 0.174, 0.3243]], "relaxed_in": "r²SCAN+U (U = 1.4 eV on Ti)", "starting_structure": "a calculated one from the Open Quantum Materials Database"}, "values": {"conductivity_W_per_m_K": null}, "ground_state": {"method": "r²SCAN+U", "program": "our DFT code", "energy_above_hull_meV_per_atom": 3, "magnetic_order": "antiferromagnetic"}, "notes_on_the_results": {"notes": ["No conductivity was calculated, since the Boltzmann equation needs every phonon to be real.", "The imaginary modes weren't calculated again with more k-points, although too few can make one where the bands are steep.", "There are imaginary modes at 2 of the 8 wavevectors that were calculated. The lowest calculated mode is 104i cm⁻¹ at q = (0, 1/2, 0). It has 54% of its kinetic energy on Ba and 44% on O. O moves furthest. So the crystal, as calculated, would distort at 0 K, unless zero-point motion prevents it. Heat can make such a structure stable, which harmonic phonons can't show.", "Its d or f orbitals are ordered, and how its modes split depends on which of their states the search found.", "The remaining notes are on the crystal's structure and ground state.", "The crystal's structure is within 0.1 Å of space group P-3m1.", "The crystal's relaxation began in space group P-3m1 with 15 atoms in the primitive cell, and didn't keep that symmetry.", "Against the structure on which the magnetic orders were first compared, the lowest one's relaxation strains the crystal by up to 1.0% and shifts atoms by up to 0.06 Å.", "The crystal comes out as a metal with its U, which suits insulators: a U favours moments, and an order of charges or orbitals that would open a gap can be missed."]}, "run_times": {"this_property": ["Our DFT code, r²SCAN+U single point, 232 runs (spin-polarised): from 49 s (30 atoms, 128 k-points) to 6.6 min (60 atoms, 64 k-points) on 16 vCPUs, summing to 12 h.", "phonopy, phonon spectrum and thermal properties from given force constants (15 atoms): 3 s on 4 vCPUs (AMD EPYC).", "phonopy, phonon density of states from given force constants (15 atoms): 2 s on 4 vCPUs (AMD EPYC).", "Together these used 198 vCPU-hours."]}}